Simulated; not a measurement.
{"formula": "Sc2Mg3Cu4", "space_group": "P-3m1", "property": "plasma frequency and Fermi velocity", "method": {"name": "r²SCAN", "program": "The DFT code and BoltzTraP2 26.3.1", "known_error": "In our tests on 28 metals, its plasma frequencies missed the measured ones by 13% in the median and were mostly too high, most of all in the magnets Fe and FeSn, at 1.7 and 2.6 times the measured."}, "notes": ["BoltzTraP2 interpolated the bands from 3074 irreducible k-points. The sums over the Fermi surface are at 300 K, without spin–orbit coupling. The plasma frequency is Drude's, unscreened. All electrons are taken to have one mean free path λ, which isn't calculated. Correlations that make electrons heavier are left out."], "values": {"plasma_frequency_eV": 4.72, "rms_fermi_velocity_1e5_m_per_s": 5.01, "resistivity_times_mean_free_path_1e-16_ohm_m2": 12.0, "lowest_plasma_frequency_eV": 4.66, "highest_plasma_frequency_eV": 4.74, "resistivity_times_mean_free_path_along_best_axis_1e-16_ohm_m2": 11.9, "resistivity_times_mean_free_path_along_worst_axis_1e-16_ohm_m2": 12.0}, "structure": {"cell": {"a": 4.517, "c": 8.485}, "sites": [["Sc", "2d", "1/3", "2/3", 0.2099], ["Mg", "1a", 0, 0, 0], ["Mg", "2d", "1/3", "2/3", 0.5805], ["Cu", "2c", 0, 0, 0.3543], ["Cu", "2d", "1/3", "2/3", 0.8987]], "relaxed_in": "r²SCAN", "starting_structure": "a calculated one from the Alexandria database"}, "ground_state": {"method": "r²SCAN", "program": "dft", "energy_above_hull_meV_per_atom": 47, "magnetic_order": "none"}, "notes_on_the_results": {"notes": ["The plasma frequency is 4.74 eV in the ab plane and 4.66 along c, with a root mean square of 4.72. On their own k-mesh, these sums have 0.57 states per eV and atom at the Fermi level.", "The resistivity times λ is 12.0 × 10⁻¹⁶ Ω m² in the ab plane and 11.9 along c, with a harmonic mean of 12.0."]}, "run_times": {"this_property": ["r²SCAN single point with band energies (9 atoms, 375 k-points, bands at 69 k-points): 12 s on 4 vCPUs (AMD EPYC).", "r²SCAN single point with band energies, 10 runs (9 atoms, 375 k-points): from 8 s (bands at 192 k-points) to 25 s (bands at 1,025 k-points) on 16 vCPUs (AMD EPYC), summing to 2.8 min.", "BoltzTraP2, band interpolation and Boltzmann transport, 5 runs (9 atoms, 6 bands): from 7 s (69 irreducible k-points) to 90 s (3,074 irreducible k-points) on 4 vCPUs (AMD EPYC), summing to 2.2 min.", "Together these used 55 vCPU-minutes."]}}